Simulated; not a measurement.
{"formula": "LaMnFeSi2", "space_group": "I-4m2", "property": "Bader charges", "method": {"name": "r²SCAN, with Bader's analysis of the density", "program": "our DFT code", "known_error": "In our tests on over 100 crystals, our DFT code's and VASP's mean charges of an element differed by 0.01 e in the median, and by about 0.3 e at most, in perchlorates, where our DFT code's match a calculation with all the electrons."}, "notes": ["A Bader charge is not an oxidation state: in a salt it's usually smaller, and in an alloy it also counts how the atoms share the space.", "Our own script averages the atoms' charges, and gives any maximum of the density on a bond between two like atoms of a non-metal or metalloid to those atoms.", "Electrons between the atoms, as in an electride, count as an atom's unless the density has a maximum there.", "The remaining notes are on the crystal's structure and ground state.", "r²SCAN puts the magnetic metals Cr, Fe and Co too low in energy beside many of their compounds, so one that has been made can seem unstable, most of all where that element is among its competing phases.", "r²SCAN can give a metal moments that are too large, or that the real one lacks, and can choose the wrong order."], "caution": "The crystal's structure or ground state is in some doubt; see the notes after the results.", "structure": {"cell": {"a": 4.101, "c": 10.52}, "sites": [["La", "2a", 0, 0, 0], ["Mn", "2c", 0, 0.5, 0.25], ["Fe", "2d", 0, 0.5, 0.75], ["Si", "4e", 0, 0, 0.3786]], "relaxed_in": "r²SCAN", "starting_structure": "a calculated one from the Materials Project"}, "values": {"mean_charges_e": {"La": 1.47, "Mn": 0.36, "Fe": 0.02, "Si": -0.92}, "mean_basin_volumes_Å3": {"La": 20.7, "Mn": 13.5, "Fe": 14.4, "Si": 19.9}}, "ground_state": {"method": "r²SCAN", "program": "our DFT code", "energy_above_hull_meV_per_atom": 24, "magnetic_order": "antiferromagnetic"}, "notes_on_the_results": {"notes": ["The remaining notes are on the crystal's structure and ground state.", "In its magnetic order, a distortion strains the crystal by up to 0.9% and shifts atoms by up to 0.05 Å, which is averaged out in the structure that is given."]}, "run_times": {"this_property": ["Our DFT code, r²SCAN single point with Bader charges (10 atoms, 540 k-points, spin-polarised): 45 s on 16 vCPUs (AMD EPYC)."]}}